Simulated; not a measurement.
{"formula": "KCeAuSe3", "space_group": "Cmcm", "property": "refractive index and optical absorption", "method": {"name": "r²SCAN+rVV10 by independent particles, moved to HSE06's gap, without excitons, local fields, phonons or spin–orbit coupling", "program": "dft", "known_error": "In our tests on 54 crystals with direct gaps over 1.2 eV, it missed the refractive index measured below the gap by 3% on average, while Abbe numbers were about a quarter too high, and absorption near the edge was often only half the measured."}, "notes": ["The onsets share the error of HSE06's gap. In our three tests on gaps that end in an empty f level, HSE06 without spin–orbit coupling lay 0 to 1.1 eV above the measured optical gap.", "The remaining notes are on the crystal's structure and ground state.", "r²SCAN leaves the 4f electron of trivalent Ce at the Fermi level, which can make an insulator a metal. A partly filled 4f shell has several states in r²SCAN, and a calculation can end in one that is up to 0.1 eV per atom above the lowest.", "With spin–orbit coupling a gap in r²SCAN+rVV10 is usually too narrow, so it needn't be nearer the real one than the gap without."], "caution": "Some of these results are doubtful; see the notes after them.", "values": {"refractive_index_at_long_wavelengths": 2.78, "electronic_permittivity": 7.73, "refractive_index_at_589_nm": 3.63, "refractive_index_at_589_nm_by_polarisation": {"along a": 3.47, "along b": 2.95, "along c": 4.36}, "birefringence_at_long_wavelengths": 0.436, "birefringence_at_589_nm": 1.411, "abbe_number": null, "onset_of_direct_absorption_at_1_per_μm_eV": 1.78, "onset_above_band_gap_eV": 0.41, "onset_of_direct_absorption_at_10_per_μm_eV": 1.96, "direct_absorption_at_589_nm_per_μm": 17, "efficiency_of_an_ideal_solar_cell_0.5_μm_thick_by_direct_absorption_percent": 20.9}, "structure": {"cell": {"a": 4.197, "b": 14.328, "c": 10.762}, "sites": [["K", "4c", 0, 0.2495, 0.25], ["Ce", "4a", 0, 0, 0], ["Au", "4c", 0, 0.5417, 0.25], ["Se", "4c", 0, 0.9271, 0.25], ["Se", "8f", 0, 0.3661, 0.5468]], "relaxed_in": "r²SCAN+rVV10", "starting_structure": "a calculated one from the Alexandria database"}, "ground_state": {"method": "r²SCAN+rVV10", "program": "dft", "energy_above_hull_meV_per_atom": 3, "magnetic_order": "none"}, "notes_on_the_results": {"notes": ["Every transition is moved up by 0.84 eV, which makes the least direct gap 1.56 eV, as in HSE06. The band gap in HSE06 is 1.37 eV, and without phonons nothing is absorbed between the two.", "The transition across r²SCAN+rVV10's least direct gap, at Γ, is forbidden or nearly so: its Kane energy 2|p|²/m is under 0.01 eV. The first transition at that point whose mean Kane energy is 1 eV or more lies 1.50 eV higher.", "Some polarisation reaches 1 per μm at 1.71 eV, and at 1.90 eV all of them do, a spread of 0.19 eV. By axis, it is first reached at 1.71 eV along a, 1.90 eV along b and 1.80 eV along c.", "Up to 9 eV, the mean ε₂, smoothed by 0.1 eV, has peaks of 7.4 at 2.3 eV, 5.7 at 2.9 eV, 8.6 at 5.3 eV and 6.9 at 8.6 eV.", "Light of 589 nm lies above the direct gap, so the index there is the real part of a complex one, which we haven't tested and which can change fast with the wavelength. The mean index doesn't rise from 656 nm to 486, where it is 3.66 and 2.50, so it has no Abbe number.", "Sunlight (AM1.5G) offers 34.0 mA/cm² above the band gap of 1.37 eV, of which a film 500 nm thick on a mirror, with no reflection at its front, absorbs 21.4 by direct transitions. With only the radiative loss of a perfect absorber with that gap, a film's efficiency would be 20.9%. That is as uncertain as the absorption near the edge.", "The shift exceeds the gap that it corrects, so the strength of the absorption near the edge is uncertain. If p, d or f levels of Au form a band edge, spin–orbit coupling mixes them, which can brighten a weak or forbidden transition, though not one that parity forbids, and can shrink the spread between polarisations. r²SCAN+rVV10 misplaces the f levels of Ce, so the transitions from or to them are unreliable.", "Spin–orbit coupling, which is left out, narrows the least direct gap by 0.16 eV, and may move the onsets by as much.", "The remaining notes are on the crystal's structure and ground state.", "At its size, the gap in r²SCAN+rVV10 is typically 20 to 40% too narrow, by our tests, and can be under half the real one.", "Its Ce comes out tetravalent, with no moment, which is doubtful in a compound without N, O, F or Cl: in our tests Ce was trivalent in all 30 such compounds that had a gap and a measured structure, though most of their formulas ask for that. So the real crystal, if it exists, may have moments on Ce, and then a narrower gap or none, whatever the method's usual error."]}, "run_times": {"this_property": ["HSE06 single point with band energies (12 atoms, 81 k-points, bands at 5 k-points): 6.2 min on 16 vCPUs (Intel Xeon).", "r²SCAN+rVV10 single point with independent-particle optics (12 atoms, 120 k-points, 60-point k-mesh for the optics, 171 bands, k·p interpolation between the k-points): 3.0 min on 4 vCPUs (Intel Xeon).", "r²SCAN+rVV10 single point with independent-particle optics (12 atoms, 120 k-points, 1 k-point for the optics, 43 empty bands): 2.0 min on 4 vCPUs (Intel Xeon).", "Together these used 2.0 vCPU-hours."]}}